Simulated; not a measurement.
{"material": "amorphous Hf₀.₇Al₀.₃O₁.₁₃N₀.₄₈ on monolayer MoTe₂", "family": "amorphous insulators on monolayer channels", "design": {"channel": "MoTe2", "host": "Hf", "guest": "Al", "share": 0.3, "nitrogen": 0.3}, "what": "one periodic stack of amorphous Hf₀.₇Al₀.₃O₁.₁₃N₀.₄₈ and monolayer MoTe₂, with two interfaces", "formula": "Al17Hf40Mo12H8N29O66Te24", "method": "A stack is periodic, with one perfect trigonal prismatic sheet of 12 formula units between the two faces of a film of the insulator. The film was melted and quenched alone by the learned potential PET-MAD, with every mass set to 25 u, and four hydrogens on each face, which extra anions balance (two H₂O in an oxide). Restraints kept it within 21 Å, the anions apart, and each hydrogen on an anion near its face. That potential, with D3's dispersion, laid the sheet on the film and set the stack's height. Then r²SCAN+rVV10 relaxed its atoms for up to about eight steps at Γ, and r²SCAN at one other k-point lined up the sheet and the film's middle by the potentials at their atoms. The insulator's edges are medians over 6 cells of the glass alone, which PET-MAD quenched and r²SCAN relaxed. They are from PBE0 with 1/ε∞ of exact exchange, in one snapshot of PET-MAD's zero-point and 300 K vibrations. The sheet is cut from the 2H crystal, as r²SCAN+rVV10 relaxes that. Its edges are the free sheet's in HSE06, each moved as spin–orbit coupling moves r²SCAN's. The code is our DFT code, but for the crystal, the spin–orbit shifts and the glass's ε∞, which are VASP's.", "check_against_measurements": {"summary": "This method failed its check, against 20 barriers for holes by photoemission on MoS₂ and WS₂ of one or more layers. A change of insulator was 1.31 eV off (root mean square), where 0.5 was allowed and predicting no change gives 1.28. The values were 1.0 eV off, and the worst, one each of TiO₂ and ZnO, 2.5 eV. Three changes of channel on silica were 0.95 eV off, against 0.57. Six conduction edges by internal photoemission were from 0.4 eV too low to 1.4 eV too high. These figures are from before hydrogen was tethered to the anions in the melt. The channel's gap, which the barrier for electrons subtracts, is unchecked, as are the density, the permittivity and the bonds.", "properties": {}}, "caveats": ["The barriers rest on the dipoles of the film's faces, which the potential and the assumed amount of hydrogen set, and the standard errors leave that out. The potential feels no long-range field, and nothing keeps a film unpolarised. So a stack's barriers are for the film's middle, between faces whose own can differ by 2 eV. An insulator that is grown on a sheet may meet it quite differently, and its screening of the sheet's gap isn't included.", "A stack has a gap if r²SCAN gives it over 0.3 eV at its one k-point. The others are averaged in, and the mean is unsound if they are the majority.", "By our own rule, a cell is partly crystallised if its cations' strongest Bragg peak is over half a perfect crystal's. Glassy ones have 0.15 to 0.4 of it, and some lie between.", "The hybrid's gaps of these glasses can miss those of real films by about 2 eV either way. Silica's is 9.9 eV against a measured 8.9 (Afanas'ev and Stesmans, 2000).", "The quick quench leaves defects in some films, such as molecules of water, or silicon with under four anions."], "this_stack": {"electron_barrier_ev": 1.76, "hole_barrier_ev": 1.442, "r2scan_gap_at_one_k_point_ev": 1.505}, "mean_of_all_stacks": {"electron_barrier_ev": 1.468, "hole_barrier_ev": 1.733, "percent_with_a_gap": 100.0}, "partly_crystallised": false, "strongest_bragg_peak_of_the_cations": 0.262, "closest_pair_across_without_hydrogen": {"atoms": "Te–O", "angstrom": 3.26}, "hydrogens_on_no_anion": 0, "oxygens_with_two_or_more_hydrogens": 0, "quench_ps": 14.1, "structure_from_learned_potential": {"lattice_angstrom": [[12.271, 0.0, 0.0], [-6.135, 10.627, 0.0], [0.0, 0.0, 25.681]], "sites_fractional": [["Mo", 0.1716, 0.6821, 0.0749], ["Te", 0.8407, 0.3502, 0.0053], ["Te", 0.8411, 0.3503, 0.1442], ["Mo", 0.3421, 0.0213, 0.0756], ["Te", 0.007, 0.6836, 0.0047], ["Te", 0.0075, 0.683, 0.1457], ["Mo", 0.174, 0.1846, 0.0759], ["Te", 0.8409, 0.8498, 0.0049], ["Te", 0.8405, 0.8506, 0.1448], ["Mo", 0.3407, 0.5173, 0.0753], ["Te", 0.0079, 0.1836, 0.0052], ["Te", 0.0065, 0.184, 0.1449], ["Mo", 0.5094, 0.8504, 0.0743], ["Te", 0.1748, 0.5175, 0.0046], ["Te", 0.1742, 0.5176, 0.1452], ["Mo", 0.5076, 0.3505, 0.0753], ["Te", 0.1739, 0.0176, 0.0067], ["Te", 0.1738, 0.0174, 0.1456], ["Mo", 0.6738, 0.6837, 0.0752], ["Te", 0.3403, 0.35, 0.0055], ["Te", 0.3414, 0.3512, 0.1455], ["Mo", 0.8403, 0.0172, 0.0748], ["Te", 0.5075, 0.6819, 0.0052], ["Te", 0.5071, 0.6839, 0.1449], ["Mo", 0.6733, 0.1828, 0.0747], ["Te", 0.3396, 0.8516, 0.0065], ["Te", 0.3417, 0.8523, 0.1418], ["Mo", 0.8415, 0.5179, 0.0751], ["Te", 0.5073, 0.1841, 0.0049], ["Te", 0.5095, 0.1861, 0.1459], ["Mo", 0.0073, 0.8493, 0.0757], ["Te", 0.6739, 0.5166, 0.0054], ["Te", 0.6746, 0.5177, 0.1449], ["Mo", 0.0086, 0.3512, 0.0748], ["Te", 0.6739, 0.0164, 0.0042], ["Te", 0.6738, 0.0167, 0.1448], ["Hf", 0.0017, 0.4545, 0.4783], ["O", 0.8467, 0.379, 0.6513], ["N", 0.6345, 0.3725, 0.4958], ["O", 0.9744, 0.7964, 0.3616], ["O", 0.7539, 0.1478, 0.5677], ["Hf", 0.1513, 0.8376, 0.6172], ["O", 0.1501, 0.4656, 0.3156], ["O", 0.4305, 0.9005, 0.808], ["Hf", 0.9507, 0.6077, 0.3928], ["O", 0.6227, 0.198, 0.7821], ["N", 0.0753, 0.6525, 0.4561], ["O", 0.7722, 0.3594, 0.8435], ["Hf", 0.0375, 0.7831, 0.4973], ["Hf", 0.9509, 0.5096, 0.594], ["O", 0.1607, 0.948, 0.5447], ["N", 0.4293, 0.6247, 0.8079], ["Al", 0.7997, 0.7492, 0.8392], ["O", 0.1827, 0.2168, 0.8014], ["O", 0.3027, 0.8607, 0.5076], ["O", 0.4712, 0.0815, 0.2725], ["Al", 0.3907, 0.802, 0.5442], ["Hf", 0.2343, 0.5686, 0.6118], ["O", 0.9599, 0.2698, 0.4925], ["O", 0.6075, 0.0158, 0.6773], ["Hf", 0.7973, 0.2094, 0.8136], ["O", 0.2629, 0.0582, 0.3591], ["O", 0.2759, 0.7582, 0.6016], ["Al", 0.528, 0.499, 0.4507], ["O", 0.9293, 0.5197, 0.7523], ["O", 0.852, 0.3987, 0.5332], ["O", 0.9092, 0.8397, 0.5425], ["Hf", 0.9181, 0.6656, 0.7717], ["O", 0.3098, 0.7541, 0.2594], ["O", 0.1729, 0.4746, 0.4538], ["Hf", 0.6959, 0.9828, 0.6013], ["Al", 0.3244, 0.2469, 0.7692], ["O", 0.137, 0.1688, 0.6447], ["N", 0.4395, 0.4497, 0.5117], ["O", 0.2968, 0.5077, 0.6732], ["N", 0.6841, 0.861, 0.5428], ["O", 0.3997, 0.9937, 0.7232], ["Hf", 0.7758, 0.8271, 0.4875], ["O", 0.0424, 0.2971, 0.3804], ["N", 0.5691, 0.3923, 0.2876], ["O", 0.7677, 0.7324, 0.6295], ["Hf", 0.2799, 0.7763, 0.4337], ["O", 0.8838, 0.7287, 0.4535], ["O", 0.2466, 0.0789, 0.7528], ["Hf", 0.58, 0.6885, 0.5831], ["Hf", 0.311, 0.5951, 0.7475], ["Hf", 0.2044, 0.6534, 0.3162], ["O", 0.6316, 0.873, 0.425], ["Al", 0.8299, 0.678, 0.5793], ["N", 0.0767, 0.1535, 0.5335], ["N", 0.1349, 0.9797, 0.8728], ["N", 0.8764, 0.4147, 0.4115], ["Al", 0.0666, 0.2568, 0.7851], ["Al", 0.5746, 0.617, 0.7974], ["O", 0.9727, 0.1103, 0.7418], ["Hf", 0.5061, 0.7085, 0.3923], ["O", 0.4675, 0.331, 0.8003], ["O", 0.3184, 0.1539, 0.4712], ["N", 0.6512, 0.4107, 0.7089], ["Al", 0.8223, 0.9802, 0.772], ["Al", 0.5852, 0.7869, 0.7059], ["O", 0.9032, 0.9757, 0.4486], ["O", 0.9177, 0.7158, 0.8589], ["Hf", 0.5616, 0.0279, 0.753], ["Hf", 0.5705, 0.4277, 0.5583], ["O", 0.8613, 0.7224, 0.7109], ["O", 0.1795, 0.7564, 0.8873], ["Hf", 0.3315, 0.2316, 0.3979], ["N", 0.371, 0.2577, 0.5861], ["O", 0.2043, 0.2675, 0.4331], ["N", 0.5967, 0.6416, 0.3436], ["O", 0.4622, 0.1041, 0.5305], ["Hf", 0.3426, 0.3816, 0.6376], ["O", 0.6601, 0.7533, 0.8434], ["O", 0.4636, 0.8092, 0.905], ["Al", 0.5139, 0.4606, 0.3375], ["Al", 0.0859, 0.8136, 0.8635], ["Al", 0.9889, 0.1445, 0.6712], ["Al", 0.4314, 0.1483, 0.5908], ["N", 0.8812, 0.0059, 0.6309], ["O", 0.9592, 0.2284, 0.8349], ["N", 0.2351, 0.3946, 0.5705], ["N", 0.0139, 0.572, 0.3287], ["O", 0.5729, 0.6396, 0.7272], ["Al", 0.7024, 0.3701, 0.6507], ["O", 0.2061, 0.8045, 0.6872], ["Hf", 0.2714, 0.2596, 0.5218], ["N", 0.9911, 0.6903, 0.5736], ["O", 0.1739, 0.9093, 0.4448], ["Hf", 0.2297, 0.437, 0.3809], ["N", 0.0578, 0.9236, 0.6525], ["Hf", 0.6126, 0.2514, 0.292], ["O", 0.7594, 0.5404, 0.3811], ["O", 0.7552, 0.5138, 0.6106], ["O", 0.3385, 0.2836, 0.7022], ["Al", 0.1365, 0.9003, 0.3767], ["Hf", 0.5218, 0.8113, 0.835], ["Hf", 0.6406, 0.0374, 0.4073], ["N", 0.8003, 0.2912, 0.2907], ["O", 0.4074, 0.5368, 0.4278], ["N", 0.0904, 0.4904, 0.555], ["O", 0.2257, 0.8265, 0.3558], ["O", 0.4323, 0.9487, 0.4158], ["N", 0.4006, 0.6547, 0.567], ["O", 0.337, 0.3718, 0.3448], ["O", 0.2034, 0.6543, 0.776], ["O", 0.6477, 0.6679, 0.4429], ["O", 0.5049, 0.9271, 0.5845], ["Hf", 0.3254, 0.5361, 0.5034], ["O", 0.5504, 0.9471, 0.3356], ["O", 0.665, 0.1788, 0.457], ["N", 0.0945, 0.8295, 0.7885], ["Hf", 0.0201, 0.0053, 0.5825], ["O", 0.5985, 0.8028, 0.6399], ["O", 0.8957, 0.9058, 0.8077], ["Hf", 0.7698, 0.7007, 0.3801], ["Hf", 0.093, 0.0042, 0.802], ["N", 0.7157, 0.5868, 0.7993], ["O", 0.0828, 0.5517, 0.6552], ["O", 0.8217, 0.1207, 0.4007], ["O", 0.7567, 0.8755, 0.7194], ["O", 0.6895, 0.6252, 0.54], ["Hf", 0.6423, 0.3812, 0.786], ["Hf", 0.6718, 0.5783, 0.6846], ["Hf", 0.0412, 0.2903, 0.5669], ["Al", 0.8703, 0.8592, 0.6722], ["N", 0.4305, 0.7781, 0.7165], ["O", 0.3852, 0.7238, 0.4777], ["N", 0.3199, 0.6633, 0.3754], ["N", 0.6972, 0.0053, 0.8009], ["Hf", 0.9498, 0.3813, 0.3418], ["O", 0.1216, 0.3998, 0.7509], ["N", 0.5152, 0.3824, 0.4028], ["O", 0.8539, 0.2542, 0.7438], ["Hf", 0.9798, 0.1635, 0.4396], ["O", 0.0017, 0.2844, 0.6461], ["Hf", 0.2595, 0.8319, 0.762], ["Hf", 0.2329, 0.0856, 0.6743], ["N", 0.5607, 0.1872, 0.3661], ["N", 0.3257, 0.0151, 0.6301], ["Hf", 0.4126, 0.8991, 0.6564], ["Hf", 0.6668, 0.3426, 0.4205], ["Hf", 0.6679, 0.2284, 0.5299], ["O", 0.5951, 0.2671, 0.6033], ["Hf", 0.4102, 0.0113, 0.3424], ["Al", 0.3044, 0.0084, 0.4987], ["N", 0.5281, 0.5135, 0.6273], ["Hf", 0.9814, 0.4147, 0.7097], ["H", 0.5975, 0.446, 0.2546], ["H", 0.5911, 0.9639, 0.3021], ["H", 0.3258, 0.8066, 0.2293], ["H", 0.8328, 0.296, 0.2534], ["H", 0.3915, 0.8211, 0.9075], ["H", 0.8295, 0.4275, 0.8656], ["H", 0.1682, 0.6783, 0.8738], ["H", 0.1611, 0.0344, 0.9049]]}, "structure_after_r2scan": {"lattice_angstrom": [[12.271, 0.0, 0.0], [-6.135, 10.627, 0.0], [0.0, 0.0, 25.681]], "sites_fractional": [["Mo", 0.2387, 0.7549, 0.0833], ["Te", 0.9159, 0.4324, 0.0171], ["Te", 0.9163, 0.4316, 0.1503], ["Mo", 0.4155, 0.1064, 0.0849], ["Te", 0.0806, 0.7658, 0.0126], ["Te", 0.0825, 0.7644, 0.1561], ["Mo", 0.2411, 0.2572, 0.0851], ["Te", 0.9155, 0.931, 0.0179], ["Te", 0.916, 0.9328, 0.1516], ["Mo", 0.4157, 0.6071, 0.0842], ["Te", 0.0832, 0.2645, 0.0125], ["Te", 0.0816, 0.2651, 0.1562], ["Mo", 0.5913, 0.931, 0.083], ["Te", 0.249, 0.5976, 0.0117], ["Te", 0.2476, 0.5975, 0.1555], ["Mo", 0.5905, 0.4321, 0.0852], ["Te", 0.2493, 0.0989, 0.0136], ["Te", 0.2497, 0.0986, 0.1571], ["Mo", 0.741, 0.7566, 0.0852], ["Te", 0.4157, 0.4316, 0.018], ["Te", 0.4156, 0.4329, 0.1519], ["Mo", 0.9155, 0.1068, 0.0841], ["Te", 0.5839, 0.7636, 0.0123], ["Te", 0.5819, 0.7658, 0.1561], ["Mo", 0.7415, 0.2562, 0.0837], ["Te", 0.4148, 0.9321, 0.0172], ["Te", 0.4153, 0.9291, 0.1489], ["Mo", 0.915, 0.6068, 0.0844], ["Te", 0.5819, 0.2654, 0.0132], ["Te", 0.5843, 0.2645, 0.1557], ["Mo", 0.0908, 0.932, 0.085], ["Te", 0.7478, 0.5982, 0.0131], ["Te", 0.7496, 0.5986, 0.1568], ["Mo", 0.0907, 0.4312, 0.0838], ["Te", 0.7496, 0.0984, 0.0116], ["Te", 0.7481, 0.097, 0.1555], ["Hf", 0.9833, 0.4374, 0.4769], ["O", 0.8278, 0.3587, 0.6499], ["N", 0.617, 0.3497, 0.4935], ["O", 0.9546, 0.7758, 0.3594], ["O", 0.7435, 0.1314, 0.566], ["Hf", 0.1324, 0.8155, 0.6155], ["O", 0.1409, 0.4511, 0.3093], ["O", 0.4161, 0.8803, 0.8059], ["Hf", 0.9334, 0.5877, 0.3895], ["O", 0.6058, 0.18, 0.7812], ["N", 0.0532, 0.634, 0.4541], ["O", 0.7568, 0.3455, 0.8412], ["Hf", 0.0158, 0.765, 0.4948], ["Hf", 0.9299, 0.4901, 0.5926], ["O", 0.143, 0.9278, 0.5432], ["N", 0.4146, 0.6109, 0.8063], ["Al", 0.7828, 0.7299, 0.8365], ["O", 0.1631, 0.1942, 0.8001], ["O", 0.2887, 0.8421, 0.5035], ["O", 0.4551, 0.0626, 0.2669], ["Al", 0.3764, 0.7854, 0.5413], ["Hf", 0.2158, 0.5499, 0.6092], ["O", 0.9429, 0.2521, 0.4889], ["O", 0.5917, 0.9965, 0.6753], ["Hf", 0.7809, 0.1931, 0.8135], ["O", 0.2472, 0.0342, 0.3553], ["O", 0.2592, 0.7416, 0.5989], ["Al", 0.5073, 0.4792, 0.4467], ["O", 0.9145, 0.5036, 0.7497], ["O", 0.833, 0.3782, 0.5316], ["O", 0.8903, 0.823, 0.5401], ["Hf", 0.902, 0.6479, 0.7697], ["O", 0.3151, 0.8011, 0.273], ["O", 0.1547, 0.4579, 0.4508], ["Hf", 0.6801, 0.9649, 0.5997], ["Al", 0.3055, 0.2264, 0.7676], ["O", 0.1207, 0.1493, 0.6427], ["N", 0.4228, 0.4326, 0.5087], ["O", 0.2771, 0.4877, 0.6707], ["N", 0.6655, 0.8423, 0.5412], ["O", 0.3849, 0.9758, 0.7215], ["Hf", 0.7557, 0.8118, 0.4844], ["O", 0.0291, 0.2796, 0.3753], ["N", 0.5539, 0.3713, 0.2875], ["O", 0.75, 0.7133, 0.6278], ["Hf", 0.2593, 0.7537, 0.4311], ["O", 0.8627, 0.7139, 0.4514], ["O", 0.2299, 0.0579, 0.7527], ["Hf", 0.5605, 0.6692, 0.5807], ["Hf", 0.2949, 0.5775, 0.7459], ["Hf", 0.1899, 0.6348, 0.3117], ["O", 0.6186, 0.8598, 0.4224], ["Al", 0.811, 0.6606, 0.577], ["N", 0.0586, 0.1355, 0.5318], ["N", 0.1161, 0.9559, 0.8745], ["N", 0.8597, 0.3957, 0.4084], ["Al", 0.0486, 0.237, 0.7833], ["Al", 0.5585, 0.6002, 0.7952], ["O", 0.9546, 0.0932, 0.7395], ["Hf", 0.4891, 0.6942, 0.3914], ["O", 0.4492, 0.3129, 0.7983], ["O", 0.2983, 0.1332, 0.4682], ["N", 0.6327, 0.3911, 0.707], ["Al", 0.8061, 0.9621, 0.77], ["Al", 0.5671, 0.7674, 0.7036], ["O", 0.8848, 0.9619, 0.4464], ["O", 0.8988, 0.6959, 0.8573], ["Hf", 0.5472, 0.0112, 0.7511], ["Hf", 0.5533, 0.4087, 0.5554], ["O", 0.8447, 0.7043, 0.7094], ["O", 0.1549, 0.7251, 0.8861], ["Hf", 0.31, 0.2065, 0.3948], ["N", 0.3528, 0.2395, 0.5824], ["O", 0.1841, 0.2454, 0.43], ["N", 0.5757, 0.6202, 0.343], ["O", 0.4417, 0.0834, 0.5282], ["Hf", 0.3221, 0.3613, 0.6356], ["O", 0.6453, 0.7368, 0.841], ["O", 0.4533, 0.7932, 0.9068], ["Al", 0.4933, 0.439, 0.3353], ["Al", 0.0667, 0.7895, 0.8631], ["Al", 0.9732, 0.1263, 0.669], ["Al", 0.4119, 0.1291, 0.5883], ["N", 0.8652, 0.9868, 0.6292], ["O", 0.9415, 0.2087, 0.8332], ["N", 0.2163, 0.3767, 0.5679], ["N", 0.0028, 0.551, 0.3272], ["O", 0.5551, 0.6204, 0.7251], ["Al", 0.6832, 0.3495, 0.6487], ["O", 0.1894, 0.7857, 0.686], ["Hf", 0.2531, 0.2422, 0.5188], ["N", 0.9714, 0.6721, 0.5716], ["O", 0.1545, 0.8904, 0.4432], ["Hf", 0.2145, 0.4204, 0.3767], ["N", 0.0409, 0.9042, 0.6514], ["Hf", 0.5949, 0.2276, 0.2899], ["O", 0.7408, 0.5216, 0.3803], ["O", 0.7376, 0.4945, 0.6089], ["O", 0.3181, 0.2628, 0.7006], ["Al", 0.1181, 0.8807, 0.375], ["Hf", 0.5076, 0.7954, 0.8355], ["Hf", 0.6242, 0.0256, 0.4021], ["N", 0.7863, 0.2784, 0.2864], ["O", 0.3875, 0.5167, 0.424], ["N", 0.0704, 0.4713, 0.553], ["O", 0.1974, 0.797, 0.3564], ["O", 0.4126, 0.9207, 0.4078], ["N", 0.3818, 0.6381, 0.5637], ["O", 0.3177, 0.3498, 0.3419], ["O", 0.1882, 0.6369, 0.7752], ["O", 0.6263, 0.6502, 0.441], ["O", 0.4894, 0.9109, 0.582], ["Hf", 0.3075, 0.5171, 0.5003], ["O", 0.5412, 0.9239, 0.3303], ["O", 0.647, 0.1566, 0.4559], ["N", 0.0792, 0.8107, 0.7882], ["Hf", 0.0044, 0.9864, 0.5801], ["O", 0.5812, 0.7834, 0.6376], ["O", 0.8808, 0.888, 0.8059], ["Hf", 0.7511, 0.6816, 0.3787], ["Hf", 0.0776, 0.9843, 0.8031], ["N", 0.698, 0.5687, 0.797], ["O", 0.0641, 0.5351, 0.6526], ["O", 0.8061, 0.1096, 0.3951], ["O", 0.7384, 0.8561, 0.7179], ["O", 0.6708, 0.6061, 0.538], ["Hf", 0.6239, 0.3627, 0.7841], ["Hf", 0.6535, 0.5583, 0.682], ["Hf", 0.0189, 0.2688, 0.5643], ["Al", 0.8526, 0.8407, 0.6705], ["N", 0.4104, 0.7574, 0.7124], ["O", 0.3726, 0.7056, 0.4731], ["N", 0.3, 0.642, 0.3715], ["N", 0.6814, 0.9878, 0.7995], ["Hf", 0.9331, 0.3598, 0.3392], ["O", 0.1047, 0.3807, 0.7495], ["N", 0.4939, 0.3578, 0.4005], ["O", 0.8371, 0.2389, 0.7438], ["Hf", 0.9637, 0.1483, 0.4356], ["O", 0.9865, 0.2674, 0.6448], ["Hf", 0.2447, 0.8145, 0.7601], ["Hf", 0.2148, 0.064, 0.6738], ["N", 0.5528, 0.1589, 0.3628], ["N", 0.3071, 0.9959, 0.6284], ["Hf", 0.3965, 0.8814, 0.6537], ["Hf", 0.6476, 0.3198, 0.4176], ["Hf", 0.6505, 0.2079, 0.5283], ["O", 0.5762, 0.2475, 0.6009], ["Hf", 0.3843, 0.9651, 0.3319], ["Al", 0.2855, 0.9884, 0.4963], ["N", 0.5085, 0.4934, 0.6253], ["Hf", 0.9645, 0.3954, 0.7071], ["H", 0.594, 0.4294, 0.2562], ["H", 0.5834, 0.9414, 0.2973], ["H", 0.3517, 0.8412, 0.2398], ["H", 0.8241, 0.3267, 0.2524], ["H", 0.3784, 0.7993, 0.9119], ["H", 0.8175, 0.4164, 0.8612], ["H", 0.1557, 0.6598, 0.8654], ["H", 0.144, 0.0078, 0.9075]]}, "definitions": "The barrier for holes is the channel's valence edge less the insulator's, and that for electrons is the insulator's conduction edge less the channel's. By our own rule, the glass's valence edge passes over one filled level for every 20 anions, which in oxides usually puts it 0.2 to 0.7 eV under the highest, and with nitrogen can put it further. Its conduction edge passes over up to as many empty levels that are spread over fewer than ten atoms.", "run_times": ["r²SCAN and HSE06 on the channel in our DFT code, 2 runs (3 to 12 atoms): 17 to 235 s each on 16 vCPUs (AMD EPYC, Intel Xeon).", "melt, quench and vibrations of the glass with PET-MAD, 6 runs (107 atoms): 2,194 to 2,642 s each on 4 vCPUs (AMD EPYC).", "r²SCAN relaxation of the glass in our DFT code, 6 runs (107 atoms): 105 to 337 s each on 16 vCPUs (AMD EPYC, Intel Xeon).", "levels of the glass in our DFT code, once with HSE06 and twice with dielectric-dependent PBE0, 6 runs (107 atoms): 525 to 742 s each on 16 vCPUs (AMD EPYC, Intel Xeon).", "melt and quench of the film with PET-MAD, 16 runs (160 atoms): 1,606 to 3,348 s each on 4 vCPUs (AMD EPYC, Intel Xeon).", "relaxation of the sheet on the film with PET-MAD and D3, 16 runs (196 atoms): 418 to 802 s each on 4 vCPUs (AMD EPYC, Intel Xeon).", "r²SCAN+rVV10 relaxation of the stack in our DFT code, 16 runs (196 atoms): 125 to 817 s each on 16 vCPUs (AMD EPYC, Intel Xeon)."]}